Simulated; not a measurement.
{"formula": "NpTe3", "space_group": "Cmcm", "property": "relaxed structure and formation energy", "method": {"name": "r²SCAN+rVV10", "program": "dft", "known_error": "On compounds of Pa to Cm in our tests, with or without rVV10, it missed over 50 measured formation enthalpies by 0.07 to 0.08 eV per atom and 147 volumes by 2.2% on average."}, "notes": ["A learned potential took the relaxation's first steps, and DFT finished it. No distortion of lower symmetry was looked for, except any that an order of spins or orbitals brings, so the crystal may be unstable against one.", "The values with spin–orbit coupling rest on a further run, with no atom moved and the spins started along c. All the others leave it out. With Pa to Cm we haven't tested the coupling's effect on the formation energy against measurement, and it can differ much between functionals and between programs.", "The hull is built from a list of measured and predicted phases of these elements, in the same method. Most of those were relaxed by a learned potential and then loosely by DFT, which in a few left the potential's cell as it was.", "In our tests the cohesive energies of Th to Cm missed by up to 1 eV per atom.", "The states at the Fermi level are averaged over about 0.1 eV.", "A label such as Te1 counts that element's sites, in the structure's order.", "The formation energy is relative to α-Np and trigonal Te.", "A partly filled 5f shell has several states in r²SCAN, and a calculation can end in one that is up to 0.1 eV per atom above the lowest, with another gap and another ranking of the magnetic orders. In our tests, r²SCAN's volumes for metals with moments on uranium, plutonium or americium ran from 6% too small to 15% too large.", "The moments on neptunium are the spins alone, without the orbital moment, which opposes the spin and is usually as large or larger. The real moments on neptunium, and their order, may be quite different, and in many such metals they vanish.", "Neptunium has no stable isotope, so this crystal is radioactive.", "r²SCAN+rVV10 can give a metal moments that are too large, or that the real one lacks, and can choose the wrong order."], "caution": "Some of these results are doubtful; see the notes after them.", "structure": {"cell": {"a": 4.352, "b": 25.942, "c": 4.372}, "sites": [["Np", "4c", 0, 0.1695, 0.25], ["Te", "4c", 0, 0.2956, 0.25], ["Te", "4c", 0, 0.5718, 0.25], ["Te", "4c", 0, 0.9271, 0.25]], "relaxed_in": "r²SCAN+rVV10", "before_relaxation": {"source": "a calculated one from the Materials Project", "left_out_as_compressed": true, "compared_with": "the relaxed cell, which is over 3% larger"}}, "values": {"formation_energy_eV_per_atom": -0.961, "energy_above_hull_meV_per_atom": 0, "cohesive_energy_eV_per_atom": 4.07, "band_gap_eV": 0.0, "states_at_fermi_level_per_eV_per_atom": 0.28, "unenhanced_sommerfeld_coefficient_mJ_per_K2_per_mol_of_atoms": 0.66, "density_g_per_cm3": 8.34, "volume_Å3_per_atom": 30.85, "magnetic_order": "antiferromagnetic", "kind_of_order_is_decided_in_this_method": false, "net_moment_μB_per_formula_unit": 0.0, "formation_energy_with_spin_orbit_eV_per_atom": -0.908, "band_gap_with_spin_orbit_eV": 0.0, "states_at_fermi_level_with_spin_orbit_per_eV_per_atom": 0.36, "dimensions_of_bonding": 2, "is_polar": false, "nearest_neighbours_Å": {"Te–Te": 3.08, "Np–Te": 3.21}, "neighbours": {"Np": "9 Te at 3.21 to 3.34 Å", "Te1": "5 Np (4 at 3.21 and 1 at 3.27 Å)", "Te2": "4 Te at 3.08 Å and 2 Np at 3.34 Å", "Te3": "4 Te at 3.08 Å and 2 Np at 3.32 Å"}, "lowest_mixture_of_other_formulas": [{"formula": "Np2Te5", "space_group": "Cmcm", "share_of_atoms": 0.875, "formation_energy_eV_per_atom": -1.069, "structure_is_by_analogy": true}, {"formula": "Te", "share_of_atoms": 0.125}], "energy_above_that_mixture_meV_per_atom": -25}, "notes_on_the_results": {"notes": ["Through its 9 Te, Np shares faces with 4 Np, edges with 4 Np, and corners with 4 Np.", "The strongest bonds, judged by their lengths, form layers, and the shortest contact between those is Te–Te at 4.32 Å.", "Learned potentials relaxed some other structures of this formula and put them higher, and DFT didn't calculate them. The nearest are in space groups P2_1/m and P6_3/mmc, and are estimated to lie about 115 and 370 meV per atom higher.", "The relaxed crystal is itself among the listed phases, one from the Materials Project, and the Materials Project or the COD lists a sample in its space group.", "Its electrons could fill whole bands, but these overlap the next by at least 1.83 eV. DFT can miss strong correlation in the 5f bands of neptunium, so the real states at the Fermi level may be quite different.", "Its orders lie further apart than couplings of spins could put them, mostly by their fillings of the 5f orbitals, so the order is in doubt."]}, "run_times": {"relaxation_and_ground_state": ["r²SCAN+rVV10 single point, 9 runs (spin-polarised): from 33 s (8 atoms, 243 k-points, light settings) to 5.7 min (16 atoms, 120 k-points, light settings) on 4 vCPUs, summing to 17 min.", "r²SCAN+rVV10 single point (16 atoms, 100 k-points, spin-polarised, light settings): 23 s on 16 vCPUs (AMD EPYC).", "r²SCAN+rVV10 single point, 2 runs (16 atoms, spin-polarised, light settings): 8 s (100 k-points) and 9 s (135 k-points) on one H100 GPU.", "r²SCAN+rVV10 relaxation, 2 runs (8 atoms, spin-polarised): 32 s (243 k-points, 9 steps) and 42 s (495 k-points, 8 steps) on one H100 GPU.", "r²SCAN+rVV10 relaxation (16 atoms, 96 k-points, spin-polarised, 8 steps): 37 min on 16 vCPUs (AMD EPYC).", "r²SCAN+rVV10 relaxation (16 atoms, 192 k-points, spin-polarised, 6 steps): 22 min on 32 vCPUs (Intel Xeon).", "r²SCAN+rVV10 relaxation, with its SCF unconverged (16 atoms, 96 k-points, spin-polarised): 53 s on one H100 GPU.", "r²SCAN+rVV10 relaxation, with its SCF unconverged (16 atoms, 192 k-points, spin-polarised): 6.7 min on 16 vCPUs (AMD EPYC).", "r²SCAN+rVV10 single point with band energies (16 atoms, 192 k-points, bands at 256 k-points, spin-polarised): 5.8 min on one H100 GPU.", "r²SCAN+rVV10 single point with density of states (16 atoms, 50 k-points, 400-point k-mesh for the density of states, spin-polarised): 1.8 min on one H100 GPU.", "r²SCAN+rVV10+SOC single point with density of states, with its SCF unconverged (16 atoms, 50 k-points, 400-point k-mesh for the density of states): 35 min on 16 vCPUs (Intel Xeon).", "r²SCAN+rVV10+SOC single point with density of states (16 atoms, 50 k-points, 400-point k-mesh for the density of states): 54 min on 32 vCPUs (Intel Xeon).", "Together these used 62 vCPU-hours and 10 min of an H100."]}}